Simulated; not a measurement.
{"formula": "WSb2O6", "space_group": "P2_1", "property": "refractive index and optical absorption", "method": {"name": "r²SCAN by independent particles, moved to HSE06's gap, without excitons, local fields, phonons or spin–orbit coupling", "program": "dft", "known_error": "In our tests on 54 crystals with direct gaps over 1.2 eV, it missed the refractive index measured below the gap by 3% on average, while Abbe numbers were about a quarter too high, and absorption near the edge was often only half the measured."}, "notes": ["If p, d or f levels of W and Sb form a band edge, spin–orbit coupling mixes them, which can brighten a weak or forbidden transition, though not one that parity forbids, and can shrink the spread between polarisations.", "The onsets share the error of HSE06's gap. In our tests on 25 oxides of early transition metals to which it gave 2 to 4 eV, HSE06 missed the measured gap, mostly an edge of absorption, by 0.4 eV on average, and was usually too wide.", "The remaining notes are on the crystal's structure and ground state.", "The gap in r²SCAN is typically 20 to 30% too narrow, by our tests."], "structure": {"cell": {"a": 5.578, "b": 4.989, "c": 9.289, "beta": 96.79}, "sites": [["W", "2a", 0.2432, 0, 0.4904], ["Sb", "2a", 0.1155, 0.5091, 0.1679], ["Sb", "2a", 0.3862, 0.4025, 0.8311], ["O", "2a", 0.0331, 0.6838, 0.5588], ["O", "2a", 0.1108, 0.2736, 0.9338], ["O", "2a", 0.2337, 0.8064, 0.3153], ["O", "2a", 0.2699, 0.096, 0.6877], ["O", "2a", 0.3861, 0.6452, 0.0618], ["O", "2a", 0.463, 0.2372, 0.443]], "relaxed_in": "r²SCAN", "starting_structure": "a calculated one from the Materials Project"}, "values": {"refractive_index_at_long_wavelengths": 2.31, "electronic_permittivity": 5.32, "refractive_index_at_589_nm": 2.42, "refractive_index_at_589_nm_by_polarisation": {"along b": 2.28, "at 26° from a": 2.41, "at 19° from c": 2.56}, "birefringence_at_long_wavelengths": 0.217, "birefringence_at_589_nm": 0.28, "abbe_number": null, "onset_of_direct_absorption_at_1_per_μm_eV": 3.25, "onset_above_band_gap_eV": 0.54, "onset_of_direct_absorption_at_10_per_μm_eV": 3.55, "direct_absorption_at_589_nm_per_μm": 0, "efficiency_of_an_ideal_solar_cell_0.5_μm_thick_by_direct_absorption_percent": 3.9}, "measured": ["Measured on (SbO)2WO4 (tungstibite, P21212): refractive index 2.4 (single crystal, at 589 nm, middle principal value).", "Measured on (SbO)2WO4 (tungstibite, P21212): refractive index 2.285 (single crystal, at 589 nm, least principal value)."], "ground_state": {"method": "r²SCAN", "program": "dft", "energy_above_hull_meV_per_atom": 0, "magnetic_order": "none"}, "notes_on_the_results": {"notes": ["Every transition is moved up by 0.65 eV, which makes the least direct gap 2.73 eV, as in HSE06. The band gap in HSE06 is 2.71 eV, and without phonons nothing is absorbed between the two.", "The transition across r²SCAN's least direct gap, at Γ, is forbidden or nearly so: its Kane energy 2|p|²/m is under 0.01 eV. The first transition at that point whose mean Kane energy is 1 eV or more lies 0.94 eV higher.", "Direct absorption that is under 1 per μm, but can still matter in a thick piece, begins at the least direct gap of 2.73 eV.", "Some polarisation reaches 1 per μm at 2.88 eV, and at 3.43 eV all of them do, a spread of 0.55 eV. The first polarisation lies at 38° from c and the last along b, 90° apart.", "Up to 10 eV, the mean ε₂, smoothed, has peaks of 3.4 at 4.3 eV, 8.7 at 5.6 eV and 5.9 at 7.1 eV.", "The mean index rises by 0.1028 from 656 to 486 nm, for an Abbe number of 13.9, which doesn't count, since the crystal absorbs at or near those wavelengths.", "Sunlight (AM1.5G) offers 3.9 mA/cm² above the band gap of 2.71 eV, of which a film 500 nm thick on a mirror, with no reflection at its front, absorbs 1.8. With only the radiative loss of a perfect absorber with that gap, a film's efficiency would be 3.9%.", "Spin–orbit coupling, which is left out, narrows the band gap by 0.07 eV, but hardly changes the least direct one."]}, "run_times": {"this_property": ["HSE06 single point with band energies (18 atoms, 36 k-points, bands at 5 k-points): 49 s on 16 vCPUs (AMD EPYC).", "r²SCAN single point with independent-particle optics, 2 runs (18 atoms, 60 k-points): 36 s (1 k-point for the optics, 37 empty bands) and 16 min (65 empty bands) on 4 vCPUs (AMD EPYC).", "Together these used 80 vCPU-minutes."]}}